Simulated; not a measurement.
{"formula": "NaTl2Al3F12", "space_group": "R-3m", "property": "effective masses", "method": {"name": "r²SCAN without spin–orbit coupling or phonons, as the bare bands' conductivity masses, averaged over each edge's carriers at 300 K", "program": "The DFT code and BoltzTraP2 26.3.1"}, "notes": ["A carrier's mass is the harmonic mean over directions.", "The distance to the next band is the least at one k-point, among the states within 0.1 eV of the edge.", "Spin–orbit coupling on its heavy atoms can change the masses markedly.", "Coordinates of k are in the reciprocal axes of the conventional cell.", "The remaining notes are on the crystal's structure and ground state.", "Without spin–orbit coupling, the gap in r²SCAN of a halide of Tl or Pb is typically about 10% too narrow.", "With spin–orbit coupling a gap in r²SCAN is usually too narrow, so it needn't be nearer the real one than the gap without."], "caution": "Some of these results are doubtful; see the notes after them.", "values": {"electron_mass_mₑ": 1.6, "electron_masses_by_direction_mₑ": {"in the ab plane": 1.2, "along c": 7.5}, "electron_density_of_states_mass_mₑ": 6.4, "effective_density_of_conduction_states_at_300_K_per_cm3": 4.1e+20, "conduction_bottom_at": "near k = (0.32, 0.32, 0)", "distance_to_the_next_conduction_band_eV": 0.26, "hole_mass_mₑ": 17, "hole_masses_by_direction_mₑ": {"in the ab plane": 21, "along c": 12}, "hole_density_of_states_mass_mₑ": 25, "effective_density_of_valence_states_at_300_K_per_cm3": 3.2e+21, "valence_top_at": "zone-boundary point k = (0.5, 0, 0.5)", "distance_to_the_next_valence_band_eV": 0.0}, "structure": {"cell": {"a": 7.006, "c": 17.501}, "sites": [["Na", "3a", 0, 0, 0], ["Tl", "6c", 0, 0, 0.3675], ["Al", "9d", 0.5, 0, 0.5], ["F", "18h", 0.124, 0.876, 0.1668], ["F", "18h", 0.1658, 0.8342, 0.9345]], "relaxed_in": "r²SCAN", "starting_structure": "a calculated one from the Alexandria database"}, "ground_state": {"method": "r²SCAN", "program": "dft", "energy_above_hull_meV_per_atom": 0, "magnetic_order": "none"}, "notes_on_the_results": {"on_the_method": {"known_error": "We have no test on bands as narrow as its holes', whose masses depend strongly on the functional, and whose real carriers often hop as small polarons."}}, "run_times": {"this_property": ["r²SCAN single point with band energies, 3 runs (18 atoms, 50 k-points): from 5 s (bands at 2 k-points) to 9 s (bands at 27 k-points) on 4 vCPUs (AMD EPYC), summing to 23 s.", "r²SCAN single point with band energies, 4 runs (18 atoms, 50 k-points): from 12 s (bands at 189 k-points) to 37 s (bands at 320 k-points) on 16 vCPUs, summing to 97 s.", "BoltzTraP2, band interpolation and Boltzmann transport (18 atoms, 4 bands, 480 irreducible k-points): 16 s on 4 vCPUs (AMD EPYC).", "Together these used 28 vCPU-minutes."]}}